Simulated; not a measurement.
{"formula": "Zn4As2Se", "space_group": "Cmcm", "property": "effective masses", "method": {"name": "r²SCAN without spin–orbit coupling or phonons, as the bare bands' conductivity masses, averaged over each edge's carriers at 300 K", "program": "The DFT code and BoltzTraP2 26.3.1", "known_error": "In our tests against HSE06 with spin–orbit coupling, r²SCAN's mean masses were 8% off for the electrons of 12 semiconductors and 13% off for the holes of nine, which were mostly too light."}, "notes": ["A carrier's mass is the harmonic mean over directions.", "The distance to the next band is the least at one k-point, among the states within 0.1 eV of the edge.", "Coordinates of k are in the reciprocal axes of the conventional cell."], "values": {"electron_mass_mₑ": 0.18, "electron_masses_by_direction_mₑ": {"along c": 0.13, "along b": 0.21, "along a": 0.23}, "electron_density_of_states_mass_mₑ": 0.28, "effective_density_of_conduction_states_at_300_K_per_cm3": 3.8e+18, "conduction_bottom_at": "near k = (0.27, 1, 0)", "distance_to_the_next_conduction_band_eV": 0.08, "hole_mass_mₑ": 0.22, "hole_masses_by_direction_mₑ": {"along c": 0.087, "along b": 0.83, "along a": 1.2}, "hole_density_of_states_mass_mₑ": 0.4, "effective_density_of_valence_states_at_300_K_per_cm3": 6.3e+18, "valence_top_at": "Γ", "distance_to_the_next_valence_band_eV": 0.22}, "structure": {"cell": {"a": 6.636, "b": 11.193, "c": 7.981}, "sites": [["Zn", "8f", 0, 0.2187, 0.0043], ["Zn", "8g", 0.2437, 0.9915, 0.25], ["As", "4a", 0, 0, 0], ["As", "4c", 0, 0.336, 0.25], ["Se", "4c", 0, 0.6641, 0.25]], "relaxed_in": "r²SCAN", "starting_structure": "a calculated one from the Alexandria database"}, "ground_state": {"method": "r²SCAN", "program": "dft", "energy_above_hull_meV_per_atom": 99, "magnetic_order": "none"}, "notes_on_the_results": {"notes": ["The remaining notes are on the crystal's structure and ground state.", "At its size, the gap in r²SCAN is typically 20 to 40% too narrow, by our tests, and can be under half the real one."]}, "run_times": {"this_property": ["r²SCAN single point with band energies, 6 runs (14 atoms, 96 k-points): from 11 s (bands at 40 k-points) to 26 s (bands at 320 k-points) on 16 vCPUs (AMD EPYC), summing to 1.9 min.", "BoltzTraP2, band interpolation and Boltzmann transport (14 atoms, 6 bands, 695 irreducible k-points): 15 s on 4 vCPUs (AMD EPYC).", "Together these used 32 vCPU-minutes."]}}